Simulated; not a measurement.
{"formula": "LaAu2Zn4", "space_group": "P4_2/mnm", "property": "Bader charges", "method": {"name": "r²SCAN, with Bader's analysis of the density", "program": "our DFT code", "known_error": "In our tests on over 100 crystals, our DFT code's and VASP's mean charges of an element differed by 0.01 e in the median, and by about 0.3 e at most, in perchlorates, where our DFT code's match a calculation with all the electrons."}, "notes": ["A Bader charge is not an oxidation state: in a salt it's usually smaller, and in an alloy it also counts how the atoms share the space.", "Our own script averages the atoms' charges, and gives any maximum of the density on a bond between two like atoms of a non-metal or metalloid to those atoms.", "Electrons between the atoms, as in an electride, count as an atom's unless the density has a maximum there.", "The values leave out spin–orbit coupling."], "values": {"mean_charges_e": {"La": 1.61, "Au": -1.22, "Zn": 0.21}, "mean_basin_volumes_Å3": {"La": 21.6, "Au": 24.7, "Zn": 14.8}}, "structure": {"cell": {"a": 7.785, "c": 4.289}, "sites": [["La", "2a", 0, 0, 0], ["Au", "4f", 0.2867, 0.2867, 0], ["Zn", "8i", 0.1487, 0.59, 0]], "relaxed_in": "r²SCAN", "starting_structure": "a calculated one from the Alexandria database"}, "ground_state": {"method": "r²SCAN", "program": "our DFT code", "energy_above_hull_meV_per_atom": 15, "magnetic_order": "none"}, "run_times": {"this_property": ["Our DFT code, r²SCAN single point with Bader charges (14 atoms, 350 k-points): 46 s on 4 vCPUs (AMD EPYC)."]}}